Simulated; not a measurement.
{"formula": "Tb3Si2S8I", "space_group": "C2/c", "property": "refractive index and optical absorption", "method": {"name": "r²SCAN by independent particles, moved to HSE06's gap, without excitons, local fields, phonons or spin–orbit coupling", "program": "our DFT code"}, "notes": ["If p, d or f levels of I form a band edge, spin–orbit coupling mixes them, which can brighten a weak or forbidden transition, though not one that parity forbids, and can shrink the spread between polarisations. The 4f electrons of Tb are held in the core, so every transition from or to them is missing, and the real crystal can absorb light below these onsets.", "The onsets share the error of HSE06's gap. In our tests on six semiconductors with 4f electrons in the core, HSE06's gap was narrower than the measured one, mostly an edge of absorption, by 0.35 eV on average and by up to 0.6.", "The remaining notes are on the crystal's structure and ground state.", "Tb is calculated as trivalent, with its 4f electrons held in the core, so their moment and levels are left out. Its PAW file is pslibrary's, regenerated with an added f projector that was set by agreement with VASP.", "The gap in r²SCAN is usually too narrow, but the 4f levels that are left out, above all Pr's and Tb's, can really lie inside a wide gap, and make the real one narrower still.", "With spin–orbit coupling a gap in r²SCAN is usually too narrow, so it needn't be nearer the real one than the gap without.", "The ground state's values with spin–orbit coupling are our DFT code's without it, plus the changes that VASP finds in r²SCAN, since our DFT code can't add it with our PAW files that hold 4f electrons in the core."], "caution": "Some of these results are doubtful; see the notes after them.", "structure": {"cell": {"a": 15.743, "b": 7.649, "c": 10.665, "beta": 99.41}, "sites": [["Tb", "4e", 0, 0.1143, 0.25], ["Tb", "8f", 0.2014, 0.3745, 0.6802], ["Si", "8f", 0.158, 0.0383, 0.0241], ["S", "8f", 0.0682, 0.1641, 0.5319], ["S", "8f", 0.1432, 0.2514, 0.1442], ["S", "8f", 0.147, 0.0982, 0.829], ["S", "8f", 0.2178, 0.4332, 0.4131], ["I", "4e", 0, 0.5199, 0.25]], "relaxed_in": "r²SCAN", "starting_structure": "a measured one from the Crystallography Open Database"}, "values": {"refractive_index_at_long_wavelengths": 2.46, "electronic_permittivity": 6.03, "refractive_index_at_589_nm": 2.58, "refractive_index_at_589_nm_by_polarisation": {"at 42° from c": 2.57, "along b": 2.58, "at 32° from a": 2.59}, "birefringence_at_long_wavelengths": 0.009, "birefringence_at_589_nm": 0.014, "abbe_number": 16, "onset_of_direct_absorption_at_1_per_μm_eV": 3.59, "onset_above_band_gap_eV": 0.2, "onset_of_direct_absorption_at_10_per_μm_eV": 4.05, "direct_absorption_at_589_nm_per_μm": 0, "efficiency_of_an_ideal_solar_cell_0.5_μm_thick_by_direct_absorption_percent": 0.9}, "ground_state": {"method": "r²SCAN", "program": "our DFT code", "energy_above_hull_meV_per_atom": 13, "magnetic_order_without_4f_moments": "none"}, "notes_on_the_results": {"notes": ["Every transition is moved up by 0.54 eV, which makes the least direct gap 3.39 eV, as in HSE06. That is also its band gap.", "The transition across r²SCAN's least direct gap, at Γ, is forbidden or nearly so: its Kane energy 2|p|²/m is under 0.01 eV. The first transition at that point whose mean Kane energy is 1 eV or more lies 1.12 eV higher.", "Some polarisation reaches 1 per μm at 3.57 eV, and at 3.73 eV all of them do, a spread of 0.16 eV. The first polarisation lies nearly perpendicular to the bc plane and the last at 15° from c, 83° apart.", "Up to 10 eV, the mean ε₂, smoothed, has a peak of 9.3 at 6.0 eV.", "Spin–orbit coupling, which is left out, narrows the least direct gap by an estimated 0.10 eV, and may move the onsets by as much.", "The remaining notes are on the crystal's structure and ground state.", "The ground state's band edges weren't searched for again with spin–orbit coupling, so its gap with that may be too wide."], "on_the_method": {"known_error": "We have no test with 4f electrons held in the core, and in our tests on 54 other crystals with direct gaps over 1.2 eV, it missed the refractive index measured below the gap by 3% on average."}}, "run_times": {"this_property": ["Our DFT code, HSE06 single point with band energies (28 atoms, 18 k-points, bands at 5 k-points): 5.2 min on 32 vCPUs (AMD EPYC).", "Our DFT code, r²SCAN single point with independent-particle optics, 2 runs (28 atoms, 30 k-points): 22 s (1 k-point for the optics, 84 empty bands) and 5.9 min (148 empty bands) on 16 vCPUs (AMD EPYC).", "Together these used 4.4 vCPU-hours."]}}